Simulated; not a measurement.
{"series": "On bare β-Ga₂O₃(010), one Ga atom takes one dmae after another", "what_changes": "their number", "about": "These values are gathered from the members' own records, and the series may have further members that aren't given here. A pair of members is compared in the methods that have both. The methods disagree on it if two put it in opposite orders, each by more than any stated margin, and it's otherwise too close to tell if one is within that margin. Signs are counted likewise. A percentage is null where the mean size is within the margin. Agreement between methods doesn't show that they're right.", "quantities": [{"quantity": "the energy to take up the last ligand from its acid, in eV", "methods_and_checks": ["A model of a step in thermal atomic layer etching. Materials and reagents are varied systematically, so this pair needn't be a known or workable etch. Each value is the energy of its equation's right side less the left, so a large positive one is a very unfavourable step. What isn't in square brackets is a gas. Each gas is the one written molecule, though some would condense or form dimers, as those of Al and Ga do strongly. Plane-wave PAW DFT, with no zero-point terms. Learned potentials proposed the structures, r²SCAN+rVV10 converged them, and any other method is a single point on those. RPBE has no dispersion term, so can put a state that dispersion binds, as it does a large adsorbed molecule, far too high. This sort missed our check against whether acetylacetone etches oxide powders continuously, a little or not at all, which tests only an order. Over 9 cases, the energy of an atom's whole removal from one flat face in r²SCAN+rVV10 put 7 of 20 like pairs (35%) in the measured order, where the mark was 75% and chance gives 50%. So these energies alone don't tell which oxides an acid etches. No other acid was tested. Split afterwards, 4 of 6 pairs of one valence were right, but only 3 of the other 14. The likely reason is that these energies lack the entropy of the gas that is used up, and so favour a metal that takes more ligands. With two or more ligands on the atom, one search alone can miss a far lower form. "], "members": [{"member": "1", "note": "[surface] + Hdmae → [Ga with 1 dmae, 1 H]. With 1 dmae, 1 of the surface's own O has changed site. That state's energy includes this, on which the methods can differ much. dmae is 2-dimethylaminoethoxide. The whole face can rebuild to a lower form.", "r²SCAN+rVV10": -4.24, "HSE06-D3(BJ)": -4.16, "rev-vdW-DF2": -3.73, "RPBE": -2.27, "ωB97M-V": -4.33}, {"member": "2", "note": "[Ga with 1 dmae, 1 H] + Hdmae → [Ga with 2 dmae, 2 H]. With 1 dmae, 1 of the surface's own O has changed site. That state's energy includes this, on which the methods can differ much. With 2 dmae, 1 of the surface's own O has changed site. That state's energy includes this, on which the methods can differ much. dmae is 2-dimethylaminoethoxide. The whole face can rebuild to a lower form.", "r²SCAN+rVV10": -3.14, "HSE06-D3(BJ)": -2.96, "rev-vdW-DF2": -2.62, "RPBE": -0.92, "ωB97M-V": -3.15}, {"member": "3", "note": "[Ga with 2 dmae, 2 H] + Hdmae → [Ga with 3 dmae, 3 H]. With 2 dmae, 1 of the surface's own O has changed site. That state's energy includes this, on which the methods can differ much. With 3 dmae, 1 of the surface's own O has changed site. That state's energy includes this, on which the methods can differ much. dmae is 2-dimethylaminoethoxide. By a learned potential, the surface with 3 dmae on its Ga atom and 3 H on its O atoms is metastable by about 0.7 eV. The whole face can rebuild to a lower form. Its own record lists a doubt.", "r²SCAN+rVV10": -1.48, "HSE06-D3(BJ)": -1.23, "rev-vdW-DF2": -1.15, "RPBE": 0.78, "ωB97M-V": -1.54}], "agreement": {"margin": 0.03, "all methods but RPBE": {"on_each_member's_sign": {"agree": 3, "disagree": 0}, "on_each_pair's_order": {"agree": 3, "disagree": 0}}, "all methods": {"on_each_member's_sign": {"agree": 2, "disagree": 1}, "on_each_pair's_order": {"agree": 3, "disagree": 0}}, "HSE06-D3(BJ) against r²SCAN+rVV10": {"on_each_member's_sign": {"agree": 3, "disagree": 0}, "on_each_pair's_order": {"agree": 3, "disagree": 0}, "mean_difference": 0.17, "mean_absolute_difference_as_percent_of_the_mean_size": 5.8, "mean_absolute_difference_in_changes_between_members_as_percent_of_their_mean_size": 6.2}, "rev-vdW-DF2 against r²SCAN+rVV10": {"on_each_member's_sign": {"agree": 3, "disagree": 0}, "on_each_pair's_order": {"agree": 3, "disagree": 0}, "mean_difference": 0.453, "mean_absolute_difference_as_percent_of_the_mean_size": 15.3, "mean_absolute_difference_in_changes_between_members_as_percent_of_their_mean_size": 6.9}, "ωB97M-V against r²SCAN+rVV10": {"on_each_member's_sign": {"agree": 3, "disagree": 0}, "on_each_pair's_order": {"agree": 3, "disagree": 0}, "mean_difference": -0.0533, "mean_absolute_difference_as_percent_of_the_mean_size": 1.8, "mean_absolute_difference_in_changes_between_members_as_percent_of_their_mean_size": 2.9}, "RPBE against r²SCAN+rVV10": {"on_each_member's_sign": {"agree": 2, "disagree": 1}, "on_each_pair's_order": {"agree": 3, "disagree": 0}, "mean_difference": 2.15, "mean_absolute_difference_as_percent_of_the_mean_size": 72.8, "mean_absolute_difference_in_changes_between_members_as_percent_of_their_mean_size": 10.5}}}]}